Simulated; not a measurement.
{"material": "MgAg on 4H-SiC(0001)", "family": "contacts to silicon carbide", "design": {"semiconductor": "4H-SiC", "face": "(0001)", "contact": "MgAg"}, "name": "MgAg on 4H-SiC(0001)", "semiconductor": "4H-SiC", "semiconductor_face": "(0001)", "contact": "MgAg", "contact_structure": "relaxed from COD 1509456", "contact_space_group": "Pm-3m", "spin": "none, so any magnetic order is left out", "terminating_element": null, "segregated_element": null, "method": "Periodic cells of alternating semiconductor and contact, each with two interfaces and its own orientation of the contact, which takes the strain. The learned potential PET-MAD chose each cell's endings and arrangement. Our DFT code then relaxed all but the semiconductor's middle in r²SCAN (PAW, 480 eV). A barrier joins r²SCAN's Fermi level to the bulk's HSE06 band edges through the electrostatic potential in that middle, with spin–orbit coupling in the valence edge. It is the named face's, and the interface energy is the mean of that face's and the opposite one's. The interface energy is against the bulk semiconductor and the strained contact, whose strain energy is the learned potential's, at the chemical potentials given, which are in the middle of any range that is left free, and against the pure element for any added atoms. That with no reservoir has each cell at the potentials that favour it least, of those that the two crystals allow. A relaxation has settled once its forces are under 0.12 eV/Å and the next step promises under 0.03 eV, or once they are under 0.35 eV/Å and two steps have gained under 0.03 eV.", "check_against_measurements": {"summary": "This method failed its comparison with measurements on such contacts. Against 8 published barriers of cleanly laid or reacted contacts on bare 6H-SiC, it was 0.39 eV off (root mean square), and 0.18 eV too high on average. Seven more, on oxygen-covered 3C-SiC, were 0.71 eV too low. Over all 15, the difference between two contacts was 0.51 eV off, which is worse than the 0.41 eV of predicting none, and had the right sign in only 12 of 23 pairs that differ by 0.2 eV or more. Most compounds, and interface energies, are unchecked. The calculated gaps are 0.11 to 0.14 eV under the measured ones in Hara's thesis (Kyoto University). So these values are this method's, and aren't known to be a real contact's.", "properties": {}}, "notes": ["on this polar face the barrier is rough, as the potential's slope in the semiconductor's middle is followed in a straight line to the face", "every interface is clean and at 0 K; the search lets the outer 3 to 4 Å of each crystal mix, which for a reactive metal can take up most or all of the contact, as that may be only 11 Å thick", "the search is short and can miss the lowest arrangement, and the barriers have no image lowering or band bending", "the k-mesh is shifted to leave out the zone's centre, so states at a band's very edge aren't sampled; a negative barrier means that the Fermi level lies in the band, and its size is rough", "VASP supplied the band edges' small steps from the k-mesh to the true extrema, and the spin–orbit shift", "the search could add or remove outer atoms, so the element that meets the contact needn't be the one that usually ends this face"], "electron_barrier_eV": 1.45, "hole_barrier_eV": 1.69, "hse06_band_gap_eV": 3.14, "interface_energy_J_per_m2": 1.99, "interface_energy_with_no_reservoir_J_per_m2": 2.2, "values_are": "means over the cells", "cells_without_a_result": 0, "barrier_standard_error_eV": 0.19, "barrier_standard_error_is": "from the 0.27 eV by which such a contact's cells usually scatter", "chemical_potentials_against_the_elements_eV": {"Si": -0.36, "C": -0.36, "Mg": -0.21, "Ag": -0.21}, "cells": [{"contact_face": "(111)", "contact_strains_percent": [-1.2, -1.2], "area_angstrom2": 73.7, "formula": "C81Ag24Mg29Si81", "electron_barrier_eV": 1.48, "hole_barrier_eV": 1.65, "interface_energy_J_per_m2": 1.96, "rough_electron_barrier_at_the_opposite_face_eV": 1.84, "k_mesh": [4, 4, 1], "largest_force_eV_per_angstrom": 0.062, "relaxation_settled": true, "thickest_mixed_layer_angstrom": 0.0, "contact_atoms": 53, "contact_atoms_over_3.6_angstrom_from_the_semiconductors": 36, "structure_from_the_learned_potential": {"lattice_angstrom": [[9.227, 0.0, 0.0], [-4.614, 7.991, 0.0], [-5.24, 1.491, 36.344]], "species": ["Ag", "Ag", "Ag", "Mg", "Mg", "Mg", "Ag", "Ag", "Ag", "Ag", "Ag", "Mg", "Mg", "Mg", "Mg", "Mg", "Mg", "Mg", "C", "C", "C", "C", "C", "C", "C", "C", "C", "Si", "Si", "Si", "Si", "Si", "Si", "Si", "Si", "Si", "C", "C", "C", "C", "C", "C", "C", "C", "C", "Si", "Si", "Si", "Si", "Si", "Si", "Si", "Si", "Si", "C", "C", "C", "C", "C", "C", "C", "C", "C", "Si", "Si", "Si", "Si", "Si", "Si", "Si", "Si", "Si", "C", "C", "C", "C", "C", "C", "C", "C", "C", "Si", "Si", "Si", "Si", "Si", "Si", "Si", "Si", "Si", "C", "C", "C", "C", "C", "C", "C", "C", "C", "Si", "Si", "Si", "Si", "Si", "Si", "Si", "Si", "Si", "C", "C", "C", "C", "C", "C", "C", "C", "C", "Si", "Si", "Si", "Si", "Si", "Si", "Si", "Si", "Si", "C", "C", "C", "C", "C", "C", "C", "C", "C", "Si", "Si", "Si", "Si", "Si", "Si", "Si", "Si", "Si", "C", "C", "C", "C", "C", "C", "C", "C", "C", "Si", "Si", "Si", "Si", "Si", "Si", "Si", "Si", "Si", "C", "C", "C", "C", "C", "C", "C", "C", "C", "Si", "Si", "Si", "Si", "Si", "Si", "Si", "Si", "Si", "Mg", "Ag", "Mg", "Mg", "Ag", "Ag", "Ag", "Mg", "Mg", "Mg", "Mg", "Ag", "Ag", "Ag", "Ag", "Mg", "Mg", "Mg", "Mg", "Ag", "Ag", "Ag", "Ag", "Mg", "Mg", "Mg", "Mg", "Ag", "Ag", "Ag", "Ag", "Mg", "Mg", "Mg", "Mg"], "cartesian_positions_angstrom": [[4.51, 2.605, -15.366], [-2.453, 6.48, -15.003], [-0.184, 2.591, -14.867], [2.206, 1.226, -14.82], [6.757, 0.978, -14.79], [4.199, 5.336, -14.728], [0.08, 5.362, -14.483], [4.544, 7.922, -13.881], [6.749, 3.896, -13.704], [4.417, 0.035, -13.684], [2.226, 3.752, -13.678], [4.541, 2.619, -12.525], [1.571, 6.222, -12.063], [-1.575, 6.193, -12.009], [-0.039, 3.536, -11.992], [1.626, 0.942, -11.9], [7.585, 0.948, -11.886], [4.614, 6.096, -11.866], [-0.007, 5.322, -10.486], [-1.574, 7.976, -10.425], [1.509, 2.64, -10.423], [-1.517, 2.639, -10.419], [-3.086, 5.358, -10.416], [1.569, 7.975, -10.419], [3.078, 5.362, -10.411], [4.61, 2.661, -10.379], [-4.615, 7.99, -10.388], [-0.001, 7.132, -9.83], [1.564, 4.423, -9.824], [-1.572, 4.42, -9.812], [6.128, 1.782, -9.8], [4.609, 4.414, -9.796], [3.09, 1.783, -9.802], [-0.002, 1.773, -9.716], [-3.078, 7.103, -9.716], [3.071, 7.102, -9.715], [-0.002, 7.1, -7.907], [1.535, 4.438, -7.904], [-1.54, 4.437, -7.899], [6.155, 1.771, -7.884], [4.612, 4.443, -7.882], [3.068, 1.77, -7.885], [-0.001, 1.769, -7.84], [-3.081, 7.105, -7.84], [3.08, 7.105, -7.839], [3.075, 3.549, -7.261], [4.613, 0.886, -7.262], [6.149, 3.548, -7.258], [1.531, 6.21, -7.258], [-1.532, 6.211, -7.256], [0.0, 3.556, -7.255], [1.544, 0.89, -7.228], [4.613, 6.206, -7.229], [7.682, 0.89, -7.229], [1.535, 6.213, -5.354], [4.614, 0.886, -5.356], [3.075, 3.551, -5.355], [4.614, 6.212, -5.336], [7.688, 0.889, -5.336], [6.153, 3.551, -5.354], [-1.534, 6.213, -5.353], [1.54, 0.888, -5.336], [0.0, 3.554, -5.353], [3.073, 7.101, -4.726], [6.149, 1.776, -4.728], [4.613, 4.436, -4.728], [-3.073, 7.101, -4.726], [0.0, 1.778, -4.726], [-1.538, 4.439, -4.73], [0.0, 7.102, -4.73], [3.078, 1.776, -4.728], [1.538, 4.439, -4.73], [3.076, 7.103, -2.836], [6.152, 1.776, -2.836], [4.614, 4.44, -2.836], [-3.076, 7.103, -2.836], [0.0, 1.776, -2.836], [-1.538, 4.44, -2.836], [0.0, 7.103, -2.836], [3.076, 1.776, -2.836], [1.538, 4.44, -2.836], [0.0, 0.0, -2.205], [7.69, 2.664, -2.205], [6.152, 5.327, -2.205], [-1.538, 7.991, -2.205], [1.538, 2.664, -2.205], [0.0, 5.327, -2.205], [1.538, 7.991, -2.205], [4.614, 2.664, -2.205], [3.076, 5.327, -2.205], [0.0, 0.0, -0.312], [7.69, 2.664, -0.312], [6.152, 5.327, -0.312], [-1.538, 7.991, -0.312], [1.538, 2.664, -0.312], [0.0, 5.327, -0.312], [1.538, 7.991, -0.312], [4.614, 2.664, -0.312], [3.076, 5.327, -0.312], [3.076, 7.103, 0.312], [6.152, 1.776, 0.312], [4.614, 4.44, 0.312], [-3.076, 7.103, 0.312], [0.0, 1.776, 0.312], [-1.538, 4.44, 0.312], [0.0, 7.103, 0.312], [3.076, 1.776, 0.312], [1.538, 4.44, 0.312], [3.076, 7.103, 2.199], [6.152, 1.776, 2.199], [4.614, 4.44, 2.199], [-3.076, 7.103, 2.199], [0.0, 1.776, 2.199], [-1.538, 4.44, 2.199], [0.0, 7.103, 2.199], [3.076, 1.776, 2.199], [1.538, 4.44, 2.199], [1.538, 6.215, 2.83], [4.614, 0.888, 2.83], [3.076, 3.552, 2.83], [4.614, 6.215, 2.83], [7.69, 0.888, 2.83], [6.152, 3.552, 2.83], [-1.538, 6.215, 2.83], [1.538, 0.888, 2.83], [0.0, 3.552, 2.83], [1.537, 6.22, 4.727], [4.616, 0.886, 4.727], [3.078, 3.554, 4.727], [4.614, 6.218, 4.733], [7.688, 0.888, 4.724], [6.153, 3.551, 4.733], [-1.535, 6.218, 4.734], [1.538, 0.886, 4.726], [-0.002, 3.554, 4.726], [3.072, 7.107, 5.352], [6.152, 1.771, 5.351], [4.617, 4.442, 5.352], [-3.073, 7.102, 5.355], [-0.002, 1.775, 5.338], [-1.538, 4.443, 5.356], [0.003, 7.106, 5.36], [3.079, 1.774, 5.34], [1.537, 4.445, 5.341], [-0.003, 1.774, 7.219], [3.08, 1.773, 7.224], [1.538, 4.447, 7.227], [4.618, 4.443, 7.246], [6.152, 1.769, 7.25], [3.069, 7.109, 7.251], [-1.539, 4.445, 7.256], [-3.072, 7.102, 7.255], [0.006, 7.107, 7.266], [1.537, 2.665, 7.824], [4.612, 2.664, 7.858], [3.076, 5.328, 7.861], [-1.534, 2.663, 7.861], [-4.614, 7.996, 7.862], [-1.536, 7.999, 7.883], [0.006, 5.327, 7.884], [6.149, 5.328, 7.898], [1.538, 7.993, 7.911], [1.532, 2.664, 9.682], [4.611, 2.665, 9.744], [3.076, 5.33, 9.75], [-0.0, 0.006, 9.751], [-1.536, 2.665, 9.749], [3.075, 0.012, 9.787], [0.009, 5.325, 9.79], [6.141, 5.324, 9.828], [1.537, 7.993, 9.865], [0.016, 1.788, 10.385], [3.057, 1.822, 10.396], [1.568, 4.405, 10.398], [-3.085, 7.107, 10.436], [-1.542, 4.433, 10.439], [4.584, 4.421, 10.444], [6.151, 1.841, 10.427], [3.13, 7.078, 10.433], [-0.045, 7.082, 10.468], [6.219, 0.057, 12.521], [2.964, 3.503, 12.565], [-0.157, 3.572, 12.618], [1.461, 0.716, 12.627], [6.041, 2.779, 12.908], [3.86, 6.541, 12.929], [-0.684, 6.691, 13.037], [-3.005, 5.403, 13.955], [3.918, 1.361, 14.189], [1.598, 5.402, 14.224], [8.333, 1.263, 14.339], [3.977, 4.099, 15.083], [-0.816, 4.065, 15.165], [-3.073, 7.953, 15.217], [1.494, 7.973, 15.343], [3.85, 6.669, 16.095], [6.156, 2.684, 15.992], [-0.787, 6.666, 16.059], [1.554, 2.701, 15.826], [-3.067, 5.341, 16.981], [-0.757, 1.339, 17.107], [1.525, 5.35, 17.085], [3.821, 1.346, 17.009], [6.137, 0.014, 18.134], [3.845, 4.02, 17.97], [1.545, -0.008, 18.101], [-0.763, 4.014, 18.016], [3.819, 6.66, 18.93], [6.183, 2.718, 18.76], [-0.771, 6.614, 18.901], [1.52, 2.684, 18.741], [3.878, 1.414, 19.772], [1.609, 5.329, 19.912], [-0.781, 1.282, 19.905], [-3.181, 5.352, 19.88]]}, "structure_relaxed_in_r2scan": {"lattice_angstrom": [[9.227, 0.0, 0.0], [-4.614, 7.991, 0.0], [-5.238, 1.49, 36.307]], "species": ["Ag", "Ag", "Ag", "Mg", "Mg", "Mg", "Ag", "Ag", "Ag", "Ag", "Ag", "Mg", "Mg", "Mg", "Mg", "Mg", "Mg", "Mg", "C", "C", "C", "C", "C", "C", "C", "C", "C", "Si", "Si", "Si", "Si", "Si", "Si", "Si", "Si", "Si", "C", "C", "C", "C", "C", "C", "C", "C", "C", "Si", "Si", "Si", "Si", "Si", "Si", "Si", "Si", "Si", "C", "C", "C", "C", "C", "C", "C", "C", "C", "Si", "Si", "Si", "Si", "Si", "Si", "Si", "Si", "Si", "C", "C", "C", "C", "C", "C", "C", "C", "C", "Si", "Si", "Si", "Si", "Si", "Si", "Si", "Si", "Si", "C", "C", "C", "C", "C", "C", "C", "C", "C", "Si", "Si", "Si", "Si", "Si", "Si", "Si", "Si", "Si", "C", "C", "C", "C", "C", "C", "C", "C", "C", "Si", "Si", "Si", "Si", "Si", "Si", "Si", "Si", "Si", "C", "C", "C", "C", "C", "C", "C", "C", "C", "Si", "Si", "Si", "Si", "Si", "Si", "Si", "Si", "Si", "C", "C", "C", "C", "C", "C", "C", "C", "C", "Si", "Si", "Si", "Si", "Si", "Si", "Si", "Si", "Si", "C", "C", "C", "C", "C", "C", "C", "C", "C", "Si", "Si", "Si", "Si", "Si", "Si", "Si", "Si", "Si", "Mg", "Ag", "Mg", "Mg", "Ag", "Ag", "Ag", "Mg", "Mg", "Mg", "Mg", "Ag", "Ag", "Ag", "Ag", "Mg", "Mg", "Mg", "Mg", "Ag", "Ag", "Ag", "Ag", "Mg", "Mg", "Mg", "Mg", "Ag", "Ag", "Ag", "Ag", "Mg", "Mg", "Mg", "Mg"], "cartesian_positions_angstrom": [[4.504, 2.599, -15.338], [-2.472, 6.469, -14.973], [-0.213, 2.591, -14.842], [2.173, 1.216, -14.852], [6.754, 0.959, -14.79], [4.203, 5.327, -14.724], [0.05, 5.344, -14.442], [4.527, 7.913, -13.854], [6.725, 3.889, -13.707], [4.39, 0.039, -13.681], [2.221, 3.727, -13.67], [4.536, 2.634, -12.507], [1.562, 6.228, -12.04], [-1.566, 6.188, -11.974], [-0.045, 3.546, -11.966], [1.656, 0.955, -11.891], [7.567, 0.959, -11.872], [4.618, 6.061, -11.861], [-0.006, 5.323, -10.471], [-1.566, 7.976, -10.42], [1.512, 2.646, -10.42], [-1.515, 2.641, -10.411], [-3.08, 5.356, -10.409], [1.57, 7.974, -10.416], [3.077, 5.361, -10.413], [4.612, 2.661, -10.37], [-4.608, 7.992, -10.4], [0.004, 7.128, -9.813], [1.563, 4.427, -9.812], [-1.566, 4.421, -9.794], [6.127, 1.783, -9.788], [4.61, 4.41, -9.784], [3.097, 1.786, -9.789], [0.002, 1.774, -9.718], [-3.074, 7.102, -9.717], [3.075, 7.101, -9.72], [0.001, 7.102, -7.902], [1.539, 4.438, -7.902], [-1.54, 4.436, -7.894], [6.156, 1.771, -7.88], [4.614, 4.443, -7.879], [3.07, 1.771, -7.882], [0.002, 1.767, -7.845], [-3.08, 7.106, -7.844], [3.085, 7.107, -7.846], [3.076, 3.549, -7.257], [4.614, 0.886, -7.258], [6.15, 3.548, -7.253], [1.536, 6.212, -7.256], [-1.532, 6.212, -7.254], [0.002, 3.554, -7.254], [1.544, 0.889, -7.227], [4.615, 6.208, -7.228], [7.685, 0.89, -7.229], [1.537, 6.214, -5.355], [4.615, 0.885, -5.356], [3.074, 3.55, -5.356], [4.616, 6.211, -5.339], [7.688, 0.888, -5.339], [6.152, 3.552, -5.353], [-1.535, 6.213, -5.355], [1.541, 0.889, -5.339], [0.002, 3.553, -5.355], [3.076, 7.101, -4.725], [6.15, 1.777, -4.726], [4.613, 4.436, -4.726], [-3.073, 7.102, -4.724], [-0.0, 1.777, -4.724], [-1.536, 4.438, -4.728], [-0.0, 7.102, -4.729], [3.079, 1.776, -4.726], [1.538, 4.44, -4.729], [3.076, 7.103, -2.836], [6.152, 1.776, -2.836], [4.614, 4.44, -2.836], [-3.076, 7.103, -2.836], [0.0, 1.776, -2.836], [-1.538, 4.44, -2.836], [0.0, 7.103, -2.836], [3.076, 1.776, -2.836], [1.538, 4.44, -2.836], [0.0, 0.0, -2.205], [7.69, 2.664, -2.205], [6.152, 5.327, -2.205], [-1.538, 7.991, -2.205], [1.538, 2.664, -2.205], [0.0, 5.327, -2.205], [1.538, 7.991, -2.205], [4.614, 2.664, -2.205], [3.076, 5.327, -2.205], [0.0, 0.0, -0.312], [7.69, 2.664, -0.312], [6.152, 5.327, -0.312], [-1.538, 7.991, -0.312], [1.538, 2.664, -0.312], [0.0, 5.327, -0.312], [1.538, 7.991, -0.312], [4.614, 2.664, -0.312], [3.076, 5.327, -0.312], [3.076, 7.103, 0.312], [6.152, 1.776, 0.312], [4.614, 4.44, 0.312], [-3.076, 7.103, 0.312], [0.0, 1.776, 0.312], [-1.538, 4.44, 0.312], [0.0, 7.103, 0.312], [3.076, 1.776, 0.312], [1.538, 4.44, 0.312], [3.076, 7.103, 2.199], [6.152, 1.776, 2.199], [4.614, 4.44, 2.199], [-3.076, 7.103, 2.199], [0.0, 1.776, 2.199], [-1.538, 4.44, 2.199], [0.0, 7.103, 2.199], [3.076, 1.776, 2.199], [1.538, 4.44, 2.199], [1.538, 6.215, 2.83], [4.614, 0.888, 2.83], [3.076, 3.552, 2.83], [4.614, 6.215, 2.83], [7.69, 0.888, 2.83], [6.152, 3.552, 2.83], [-1.538, 6.215, 2.83], [1.538, 0.888, 2.83], [0.0, 3.552, 2.83], [1.536, 6.218, 4.727], [4.616, 0.886, 4.727], [3.078, 3.552, 4.728], [4.614, 6.217, 4.734], [7.687, 0.885, 4.724], [6.152, 3.551, 4.734], [-1.536, 6.216, 4.734], [1.538, 0.885, 4.726], [-0.001, 3.554, 4.726], [3.071, 7.105, 5.355], [6.152, 1.771, 5.355], [4.615, 4.441, 5.356], [-3.074, 7.102, 5.359], [-0.003, 1.774, 5.34], [-1.538, 4.441, 5.358], [0.002, 7.105, 5.361], [3.077, 1.773, 5.343], [1.538, 4.443, 5.344], [-0.005, 1.773, 7.221], [3.078, 1.772, 7.228], [1.536, 4.444, 7.23], [4.617, 4.441, 7.253], [6.15, 1.77, 7.255], [3.069, 7.105, 7.256], [-1.538, 4.443, 7.258], [-3.074, 7.101, 7.258], [0.003, 7.105, 7.266], [1.534, 2.661, 7.83], [4.607, 2.662, 7.869], [3.073, 5.324, 7.872], [-1.533, 2.661, 7.866], [-4.615, 7.997, 7.865], [-1.54, 7.998, 7.885], [0.005, 5.324, 7.887], [6.15, 5.327, 7.905], [1.537, 7.992, 7.909], [1.531, 2.659, 9.694], [4.602, 2.665, 9.767], [3.074, 5.318, 9.774], [-0.003, 0.004, 9.757], [-1.534, 2.66, 9.76], [3.072, 0.012, 9.794], [0.01, 5.32, 9.799], [6.141, 5.321, 9.837], [1.536, 7.991, 9.872], [0.017, 1.782, 10.398], [3.05, 1.811, 10.415], [1.558, 4.398, 10.411], [-3.089, 7.102, 10.451], [-1.545, 4.431, 10.447], [4.595, 4.424, 10.472], [6.15, 1.838, 10.42], [3.127, 7.074, 10.425], [-0.046, 7.078, 10.457], [6.219, 0.058, 12.482], [2.938, 3.489, 12.549], [-0.148, 3.592, 12.6], [1.478, 0.716, 12.606], [6.054, 2.803, 12.846], [3.888, 6.537, 12.867], [-0.7, 6.702, 12.969], [-2.993, 5.42, 13.905], [3.926, 1.371, 14.169], [1.6, 5.416, 14.201], [8.322, 1.268, 14.297], [3.995, 4.105, 15.06], [-0.799, 4.053, 15.184], [-3.069, 7.969, 15.215], [1.504, 7.978, 15.342], [3.856, 6.678, 16.021], [6.157, 2.691, 15.941], [-0.789, 6.674, 16.0], [1.572, 2.71, 15.794], [-3.076, 5.344, 16.925], [-0.761, 1.351, 17.07], [1.528, 5.374, 17.071], [3.829, 1.346, 16.978], [6.135, 0.027, 18.121], [3.844, 4.022, 17.944], [1.55, 0.001, 18.068], [-0.766, 4.031, 18.01], [3.826, 6.665, 18.864], [6.18, 2.728, 18.719], [-0.769, 6.636, 18.859], [1.517, 2.691, 18.702], [3.88, 1.428, 19.747], [1.626, 5.323, 19.882], [-0.773, 1.267, 19.875], [-3.193, 5.357, 19.844]]}}, {"contact_face": "(111)", "contact_strains_percent": [0.6, 0.6], "area_angstrom2": 57.4, "formula": "C63Ag17Mg21Si67", "electron_barrier_eV": 1.42, "hole_barrier_eV": 1.72, "interface_energy_J_per_m2": 2.01, "rough_electron_barrier_at_the_opposite_face_eV": 2.34, "k_mesh": [4, 4, 1], "largest_force_eV_per_angstrom": 0.088, "relaxation_settled": true, "thickest_mixed_layer_angstrom": 0.0, "contact_atoms": 38, "contact_atoms_over_3.6_angstrom_from_the_semiconductors": 24, "structure_from_the_learned_potential": {"lattice_angstrom": [[-1.538, 7.991, 0.0], [-6.152, -5.327, 0.0], [0.285, 2.406, 36.747]], "species": ["Ag", "Ag", "Ag", "Mg", "Mg", "Mg", "Ag", "Ag", "Ag", "Mg", "Mg", "Mg", "Si", "Si", "Si", "Si", "C", "C", "C", "C", "C", "C", "C", "Si", "Si", "Si", "Si", "Si", "Si", "Si", "C", "C", "C", "C", "C", "C", "C", "Si", "Si", "Si", "Si", "Si", "Si", "Si", "C", "C", "C", "C", "C", "C", "C", "Si", "Si", "Si", "Si", "Si", "Si", "Si", "C", "C", "C", "C", "C", "C", "C", "Si", "Si", "Si", "Si", "Si", "Si", "Si", "C", "C", "C", "C", "C", "C", "C", "Si", "Si", "Si", "Si", "Si", "Si", "Si", "C", "C", "C", "C", "C", "C", "C", "Si", "Si", "Si", "Si", "Si", "Si", "Si", "C", "C", "C", "C", "C", "C", "C", "Si", "Si", "Si", "Si", "Si", "Si", "Si", "C", "C", "C", "C", "C", "C", "C", "Si", "Si", "Si", "Si", "Si", "Si", "Si", "C", "C", "C", "C", "C", "C", "C", "Si", "Si", "Si", "Si", "Si", "Si", "Si", "Mg", "Ag", "Ag", "Mg", "Mg", "Mg", "Mg", "Mg", "Ag", "Ag", "Ag", "Mg", "Mg", "Mg", "Ag", "Ag", "Ag", "Mg", "Mg", "Mg", "Ag", "Ag", "Ag", "Mg", "Mg", "Mg"], "cartesian_positions_angstrom": [[-1.215, 4.247, -16.127], [-2.686, -0.24, -15.791], [-5.732, 3.186, -15.517], [-4.884, -2.04, -15.421], [-3.021, 2.467, -14.937], [-1.717, 6.689, -14.948], [-5.081, 0.481, -14.241], [-4.138, 5.169, -14.201], [-0.575, 1.366, -13.961], [-2.794, -0.051, -12.648], [-4.808, 2.726, -12.537], [-4.863, -2.496, -12.486], [-1.571, 3.125, -12.302], [-1.526, 7.536, -12.212], [-6.409, 0.018, -12.198], [-2.789, 5.325, -12.179], [-3.068, -0.005, -10.435], [-1.545, 2.7, -10.43], [-4.626, 2.665, -10.39], [-1.543, 7.959, -10.376], [-4.616, -2.666, -10.384], [-6.154, 0.001, -10.331], [-3.072, 5.321, -10.327], [-3.103, 1.764, -9.85], [-6.14, -3.538, -9.826], [-4.575, -0.903, -9.808], [-4.646, 4.417, -9.801], [-1.578, -0.873, -9.762], [-6.119, 1.79, -9.75], [-1.536, 4.44, -9.7], [-3.072, 1.775, -7.906], [-6.161, -3.558, -7.904], [-4.61, -0.887, -7.884], [-4.615, 4.438, -7.878], [-1.541, -0.889, -7.865], [-6.155, 1.775, -7.859], [-1.538, 4.434, -7.837], [-4.605, 0.886, -7.258], [-1.545, 0.892, -7.26], [-6.154, 3.556, -7.254], [-6.139, -1.784, -7.252], [-3.08, -1.78, -7.249], [-3.088, 3.539, -7.25], [-1.54, 6.22, -7.234], [-1.538, 0.889, -5.353], [-3.078, 3.549, -5.347], [-6.148, -1.779, -5.35], [-1.538, 6.215, -5.341], [-3.075, -1.776, -5.347], [-4.611, 0.887, -5.351], [-6.155, 3.553, -5.35], [-6.153, -3.553, -4.729], [-1.538, 4.436, -4.731], [-4.612, -0.888, -4.73], [-6.149, 1.776, -4.731], [-1.539, -0.887, -4.729], [-3.076, 1.774, -4.729], [-4.615, 4.439, -4.73], [-6.152, -3.552, -2.836], [-1.538, 4.44, -2.836], [-4.614, -0.888, -2.836], [-6.152, 1.776, -2.836], [-1.538, -0.888, -2.836], [-3.076, 1.776, -2.836], [-4.614, 4.44, -2.836], [-4.614, -2.664, -2.205], [-6.152, 0.0, -2.205], [-3.076, 0.0, -2.205], [-4.614, 2.664, -2.205], [0.0, 0.0, -2.205], [-1.538, 2.664, -2.205], [-3.076, 5.327, -2.205], [-4.614, -2.664, -0.312], [-6.152, 0.0, -0.312], [-3.076, 0.0, -0.312], [-4.614, 2.664, -0.312], [0.0, 0.0, -0.312], [-1.538, 2.664, -0.312], [-3.076, 5.327, -0.312], [-6.152, -3.552, 0.312], [-1.538, 4.44, 0.312], [-4.614, -0.888, 0.312], [-6.152, 1.776, 0.312], [-1.538, -0.888, 0.312], [-3.076, 1.776, 0.312], [-4.614, 4.44, 0.312], [-6.152, -3.552, 2.199], [-1.538, 4.44, 2.199], [-4.614, -0.888, 2.199], [-6.152, 1.776, 2.199], [-1.538, -0.888, 2.199], [-3.076, 1.776, 2.199], [-4.614, 4.44, 2.199], [-1.538, 0.888, 2.83], [-3.076, 3.552, 2.83], [-6.152, -1.776, 2.83], [-1.538, 6.215, 2.83], [-3.076, -1.776, 2.83], [-4.614, 0.888, 2.83], [-6.152, 3.552, 2.83], [-1.537, 0.889, 4.73], [-3.077, 3.553, 4.728], [-6.151, -1.774, 4.729], [-1.538, 6.219, 4.728], [-3.075, -1.774, 4.731], [-4.615, 0.888, 4.729], [-6.148, 3.553, 4.729], [-6.147, -3.551, 5.347], [-1.54, 4.444, 5.343], [-4.613, -0.888, 5.35], [-6.152, 1.778, 5.35], [-1.538, -0.886, 5.35], [-3.078, 1.777, 5.346], [-4.613, 4.442, 5.353], [-1.542, 4.444, 7.234], [-6.143, -3.553, 7.241], [-3.078, 1.778, 7.24], [-6.152, 1.775, 7.247], [-1.538, -0.886, 7.247], [-4.612, -0.888, 7.249], [-4.61, 4.444, 7.254], [-1.532, 2.667, 7.843], [-6.158, -0.005, 7.863], [-4.615, 2.666, 7.873], [-1.54, 7.99, 7.874], [-3.073, 0.004, 7.87], [-4.61, -2.662, 7.88], [-3.072, 5.333, 7.881], [-1.527, 2.662, 9.723], [-6.168, -0.012, 9.759], [-1.547, 7.985, 9.78], [-4.622, 2.664, 9.781], [-3.072, 0.011, 9.777], [-3.071, 5.336, 9.796], [-4.611, -2.657, 9.798], [-3.064, 1.797, 10.385], [-6.156, 1.765, 10.409], [-6.171, -3.56, 10.408], [-4.621, -0.845, 10.415], [-1.547, 4.414, 10.436], [-4.59, 4.425, 10.444], [-1.549, -0.875, 10.475], [-4.645, -2.61, 12.457], [-2.33, 2.865, 12.588], [-6.302, 0.986, 12.75], [-3.094, 5.582, 12.946], [-3.575, 0.218, 12.92], [-0.501, 0.512, 12.954], [-4.918, 3.049, 13.994], [-6.66, -1.36, 14.363], [-3.83, -2.218, 15.01], [-2.441, 1.955, 15.163], [-7.367, 1.366, 15.174], [-5.958, -3.961, 16.029], [-2.982, 4.706, 16.115], [-4.684, 0.391, 15.86], [-5.034, 2.997, 16.919], [-6.557, -1.418, 17.131], [-2.038, -0.497, 16.688], [-2.448, 2.106, 17.987], [-3.936, -2.303, 17.974], [-7.164, 1.303, 17.882], [-6.027, -4.052, 18.907], [-2.865, 4.773, 18.964], [-4.584, 0.385, 18.605], [-4.976, 3.079, 19.755], [-6.485, -1.477, 19.914], [-2.007, -0.529, 19.731]]}, "structure_relaxed_in_r2scan": {"lattice_angstrom": [[-1.538, 7.991, 0.0], [-6.152, -5.327, 0.0], [0.308, 2.429, 36.821]], "species": ["Ag", "Ag", "Ag", "Mg", "Mg", "Mg", "Ag", "Ag", "Ag", "Mg", "Mg", "Mg", "Si", "Si", "Si", "Si", "C", "C", "C", "C", "C", "C", "C", "Si", "Si", "Si", "Si", "Si", "Si", "Si", "C", "C", "C", "C", "C", "C", "C", "Si", "Si", "Si", "Si", "Si", "Si", "Si", "C", "C", "C", "C", "C", "C", "C", "Si", "Si", "Si", "Si", "Si", "Si", "Si", "C", "C", "C", "C", "C", "C", "C", "Si", "Si", "Si", "Si", "Si", "Si", "Si", "C", "C", "C", "C", "C", "C", "C", "Si", "Si", "Si", "Si", "Si", "Si", "Si", "C", "C", "C", "C", "C", "C", "C", "Si", "Si", "Si", "Si", "Si", "Si", "Si", "C", "C", "C", "C", "C", "C", "C", "Si", "Si", "Si", "Si", "Si", "Si", "Si", "C", "C", "C", "C", "C", "C", "C", "Si", "Si", "Si", "Si", "Si", "Si", "Si", "C", "C", "C", "C", "C", "C", "C", "Si", "Si", "Si", "Si", "Si", "Si", "Si", "Mg", "Ag", "Ag", "Mg", "Mg", "Mg", "Mg", "Mg", "Ag", "Ag", "Ag", "Mg", "Mg", "Mg", "Ag", "Ag", "Ag", "Mg", "Mg", "Mg", "Ag", "Ag", "Ag", "Mg", "Mg", "Mg"], "cartesian_positions_angstrom": [[-1.264, 4.234, -16.146], [-2.696, -0.266, -15.798], [-5.726, 3.162, -15.531], [-4.919, -2.06, -15.423], [-3.04, 2.451, -14.891], [-1.739, 6.668, -14.924], [-5.059, 0.447, -14.224], [-4.152, 5.131, -14.205], [-0.562, 1.355, -13.944], [-2.791, -0.006, -12.596], [-4.819, 2.744, -12.519], [-4.839, -2.454, -12.461], [-1.522, 3.084, -12.274], [-1.538, 7.576, -12.198], [-6.424, 0.018, -12.196], [-2.784, 5.304, -12.191], [-3.065, -0.001, -10.415], [-1.538, 2.697, -10.416], [-4.624, 2.668, -10.381], [-1.541, 7.964, -10.369], [-4.608, -2.659, -10.371], [-6.158, 0.009, -10.343], [-3.063, 5.322, -10.343], [-3.102, 1.768, -9.828], [-6.131, -3.532, -9.808], [-4.576, -0.897, -9.798], [-4.642, 4.422, -9.794], [-1.577, -0.874, -9.751], [-6.116, 1.794, -9.741], [-1.534, 4.441, -9.692], [-3.071, 1.779, -7.899], [-6.16, -3.555, -7.898], [-4.613, -0.882, -7.883], [-4.611, 4.444, -7.88], [-1.538, -0.889, -7.865], [-6.153, 1.777, -7.859], [-1.536, 4.439, -7.838], [-4.605, 0.89, -7.252], [-1.544, 0.894, -7.255], [-6.152, 3.559, -7.253], [-6.14, -1.78, -7.248], [-3.081, -1.776, -7.248], [-3.087, 3.544, -7.246], [-1.538, 6.223, -7.232], [-1.538, 0.89, -5.352], [-3.078, 3.55, -5.348], [-6.149, -1.778, -5.35], [-1.539, 6.216, -5.341], [-3.076, -1.775, -5.348], [-4.611, 0.889, -5.35], [-6.154, 3.554, -5.352], [-6.153, -3.552, -4.728], [-1.539, 4.437, -4.729], [-4.612, -0.887, -4.729], [-6.15, 1.777, -4.729], [-1.539, -0.886, -4.728], [-3.076, 1.776, -4.728], [-4.615, 4.44, -4.729], [-6.152, -3.552, -2.836], [-1.538, 4.44, -2.836], [-4.614, -0.888, -2.836], [-6.152, 1.776, -2.836], [-1.538, -0.888, -2.836], [-3.076, 1.776, -2.836], [-4.614, 4.44, -2.836], [-4.614, -2.664, -2.205], [-6.152, 0.0, -2.205], [-3.076, 0.0, -2.205], [-4.614, 2.664, -2.205], [0.0, 0.0, -2.205], [-1.538, 2.664, -2.205], [-3.076, 5.327, -2.205], [-4.614, -2.664, -0.312], [-6.152, 0.0, -0.312], [-3.076, 0.0, -0.312], [-4.614, 2.664, -0.312], [0.0, 0.0, -0.312], [-1.538, 2.664, -0.312], [-3.076, 5.327, -0.312], [-6.152, -3.552, 0.312], [-1.538, 4.44, 0.312], [-4.614, -0.888, 0.312], [-6.152, 1.776, 0.312], [-1.538, -0.888, 0.312], [-3.076, 1.776, 0.312], [-4.614, 4.44, 0.312], [-6.152, -3.552, 2.199], [-1.538, 4.44, 2.199], [-4.614, -0.888, 2.199], [-6.152, 1.776, 2.199], [-1.538, -0.888, 2.199], [-3.076, 1.776, 2.199], [-4.614, 4.44, 2.199], [-1.538, 0.888, 2.83], [-3.076, 3.552, 2.83], [-6.152, -1.776, 2.83], [-1.538, 6.215, 2.83], [-3.076, -1.776, 2.83], [-4.614, 0.888, 2.83], [-6.152, 3.552, 2.83], [-1.537, 0.89, 4.729], [-3.075, 3.553, 4.727], [-6.15, -1.775, 4.728], [-1.536, 6.219, 4.727], [-3.074, -1.775, 4.729], [-4.612, 0.888, 4.729], [-6.147, 3.552, 4.728], [-6.146, -3.552, 5.343], [-1.538, 4.443, 5.341], [-4.611, -0.887, 5.347], [-6.149, 1.777, 5.35], [-1.536, -0.886, 5.347], [-3.076, 1.778, 5.347], [-4.611, 4.441, 5.35], [-1.538, 4.444, 7.23], [-6.142, -3.553, 7.234], [-3.076, 1.782, 7.241], [-6.147, 1.776, 7.247], [-1.535, -0.884, 7.244], [-4.608, -0.884, 7.243], [-4.608, 4.444, 7.249], [-1.527, 2.668, 7.841], [-6.154, -0.006, 7.862], [-4.613, 2.67, 7.88], [-1.535, 7.991, 7.869], [-3.07, 0.008, 7.865], [-4.609, -2.66, 7.865], [-3.069, 5.334, 7.872], [-1.518, 2.668, 9.725], [-6.159, -0.009, 9.762], [-1.528, 7.987, 9.777], [-4.612, 2.675, 9.788], [-3.061, 0.02, 9.773], [-3.063, 5.34, 9.787], [-4.604, -2.653, 9.778], [-3.059, 1.806, 10.396], [-6.139, 1.768, 10.42], [-6.158, -3.557, 10.393], [-4.607, -0.851, 10.396], [-1.54, 4.422, 10.424], [-4.588, 4.446, 10.438], [-1.534, -0.87, 10.434], [-4.626, -2.605, 12.442], [-2.345, 2.794, 12.6], [-6.307, 1.003, 12.752], [-3.095, 5.502, 12.869], [-3.589, 0.208, 12.845], [-0.495, 0.525, 12.942], [-4.933, 3.042, 14.02], [-6.7, -1.365, 14.325], [-3.864, -2.204, 15.066], [-2.459, 1.951, 15.212], [-7.408, 1.35, 15.178], [-5.945, -3.958, 15.995], [-3.001, 4.699, 16.101], [-4.724, 0.387, 15.817], [-5.024, 2.97, 16.973], [-6.562, -1.422, 17.16], [-2.069, -0.493, 16.725], [-2.46, 2.101, 18.048], [-3.956, -2.318, 18.035], [-7.188, 1.299, 17.918], [-6.055, -4.056, 18.939], [-2.868, 4.762, 19.008], [-4.604, 0.373, 18.603], [-5.006, 3.08, 19.839], [-6.481, -1.481, 19.971], [-2.018, -0.533, 19.8]]}}], "notes_on_the_results": {"notes": ["the search could add or remove atoms at the chemical potentials given, as if from a reservoir, and the interface energy includes what that gained; had the two crystals been their only source, with pure elements left over, the same cells would give 2.20 J/m², or less if those elements reacted in turn"]}, "run_times": ["structure search with the learned potential PET-MAD, 2 runs (168 to 215 atoms): 829 to 1,089 s each on 16 vCPUs (AMD EPYC).", "r²SCAN relaxation in our DFT code, 2 runs (168 to 215 atoms): 91 to 188 s each on 16 vCPUs (AMD EPYC, Intel Xeon).", "r²SCAN single point in our DFT code (215 atoms): 653 s on 16 vCPUs (AMD EPYC).", "r²SCAN single point in our DFT code (168 atoms): 121 s on 16 vCPUs (AMD EPYC)."]}